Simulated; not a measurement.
{"film": "hydrogenated amorphous silicon carbonitride (SiCN:H) with 39% H", "guest": "Hf", "charge": "0", "method": "Plane-wave PAW DFT in our DFT code, at Γ, in fixed periodic cells with one added atom of the guest. Many starts were proposed by a learned potential, and r²SCAN found every structure here, with a cutoff of 330 eV, coarse grids and a held total spin. Energies are single points at those structures, with a free spin and the program's search for lower electronic states, in r²SCAN, r²SCAN+rVV10 and PBEsol at 570 eV, and in HSE06 and DD-PBE0 at 510 eV. (The cutoffs are smooth, and the program's warnings quote their upper ends, 10% higher.) Another method may prefer another site, spin or path than r²SCAN's. DD-PBE0 is PBE0 with 1/ε∞ of exact exchange, here 0.3. A full shell with a wide gap was tested for a magnetic state only in r²SCAN. There is no spin–orbit coupling, and no thermal or zero-point term. A cell's highest filled and lowest empty Kohn–Sham levels are given where they lie at the guest, shifted for its images, which can put them outside the gap.", "cells": "The film is modelled by 5 periodic cells, with no surface, which were chosen from 12 for a low energy and a wide gap. Each was built from chosen groups, with no dangling bond, by Wooten, Winer and Weaire's bond switching on our own rough springs, at a chosen 1.9 g/cm³, so its chemistry is assumed, and a deposited film has more defects. The learned potential PET-MAD-S 1.6 then relaxed each, with or without a brief anneal, and kept whichever of 50 or more local disturbances lowered it, and r²SCAN+rVV10 relaxed it to zero stress. This record uses 4 of them.", "check_against_measurements": "This film and charge haven't been checked. In the method's main check, which it missed, singly charged ions' barriers in SiO₂ and As₂Se₃ were about a quarter too low. Six looser comparisons were from 56% too low to 31% too high, and four disputed or doubtful measurements were missed by factors of 2 to 9.", "known_errors": "Cells' barriers scatter by a median 21% of their mean. A missed chain leaves a barrier too high, and a missed site too low. Searched twice as hard from another seed, 11 barriers under 2.8 eV moved by a mean of 7% (37% at worst). Higher ones are usually too high: 11 moved by a mean of 12% (39% at worst), mostly downwards. The RPA, at r²SCAN's structures, differed from 113 full shells' barriers by a mean of 4%, and VASP's r²SCAN from 14 barriers by 1%. In cells four times as large, 9 barriers at charge +1 moved by a mean of 1.4%, and 3 other saddles weren't found again. Real films have rarer and deeper traps, and other defects, than a few small cells do.", "film_alone": {"atoms_in_a_cell": {"Si": 36, "N": 22, "C": 28, "H": 54}, "density_g_per_cm3": 1.89, "r²SCAN_permittivity_at_Γ_as_a_median_of_three_cells": {"static": 4.92, "optical": 3.31}, "gap_at_Γ_eV": {"r²SCAN": 4.04, "r²SCAN+rVV10": 3.95, "PBEsol": 3.52, "HSE06": 4.76, "DD-PBE0": 5.89}}, "definitions": "A cell's barrier is the highest top on the lowest chain of hops found that takes the guest from its lowest site to a site at least 10 Å away, and counts from the lowest site. The search, in r²SCAN, pulled the guest from the low sites in many directions, ran elastic bands between some of them, converged the saddles that mattered, and relaxed to both sides of each. The other methods were run only at the first site and r²SCAN's one or two highest tops, so they can miss their own highest. It's that atom's own barrier, with no field and no other defect. The charge is the whole cell's, and the barrier has no correction for its images. The film's strain energy is that of its atoms as they stand, with the guest taken away, over the untouched film. Its lasting change compares the last site with the first, each emptied and relaxed. Two of the film's atoms count as bonded up to 0.33 Å over their covalent radii's sum, unless both are Si, Ge, B or P and they share two or more N, O or C neighbours. A bond is listed as broken or made only if their distance also changes by over 0.5 Å, and a metal's contacts with metals, Si or Ge aren't listed.", "this_charge's_mean_energy_over_the_stablest_at_mid-gap_eV": {"r²SCAN": 0.0, "HSE06": 0.0}, "mean_barrier_eV": {"r²SCAN+rVV10": 5.44, "PBEsol": 5.0, "HSE06": 5.41, "DD-PBE0": 5.52}, "methods_spread_percent_of_r²SCAN's": 10, "methods_agree_on_the_cells'_order": true, "rates": {"about": "log₁₀ of the rate a second of such a move, from each method's mean barrier, with an assumed prefactor of 10¹³ a second, no field, and the film and the charge unchanged. An error of 0.2 eV is 1.5 powers of ten at 400 °C.", "100 °C": {"r²SCAN": -60.3, "r²SCAN+rVV10": -60.5, "PBEsol": -54.5, "HSE06": -60.1, "DD-PBE0": -61.6, "r²SCAN's_slowest_and_fastest_cells": [-75.9, -46.7]}, "400 °C": {"r²SCAN": -27.7, "r²SCAN+rVV10": -27.7, "PBEsol": -24.4, "HSE06": -27.5, "DD-PBE0": -28.3, "r²SCAN's_slowest_and_fastest_cells": [-36.3, -20.1]}}, "by_cell": {"cell 1": {"search": "6 paths that a learned potential proposed, 886 pulls (408 of them drawing together atoms of the film that had lost a bond) and 30 bands met 618 sites and 72 converged saddles, in 63,950 force calls, of which the last 3,070 gained little or nothing.", "barrier_eV": {"r²SCAN": 4.95, "r²SCAN+rVV10": 4.91, "PBEsol": 4.18, "HSE06": 4.95, "DD-PBE0": 5.07}, "r²SCAN": {"lowest_site": {"film's_bonds_changed": {"broken": {"Si–N": 1, "N–H": 2, "C–H": 1}, "made": {"Si–H": 1, "N–H": 1}}, "neighbours_Å": "H 1.91, N 2.06, N 2.21, N 2.22, C 2.25, N 2.92", "guest's_Bader_charge_e": 2.4, "cell's_moment_μB": 0, "highest_filled_level": {"over_the_film's_valence_edge_eV": 0.11, "share_on_the_guest": 0.07}, "lowest_empty_level": {"over_the_film's_valence_edge_eV": 3.68, "share_on_the_guest": 0.41}, "film's_strain_energy_eV": 9.91, "atoms_within_3.6_Å_of_the_guest_xyz": "H -1.20 0.43 1.42; N -1.71 0.05 -1.15; N 1.44 0.33 -1.64; N 0.70 -1.68 1.28; C 1.06 1.74 0.97; H -2.51 0.45 -0.67; H 0.29 2.52 0.99; H 1.86 2.09 0.31; N 1.10 -2.31 -1.42; Si 2.44 -1.04 -1.45; Si 0.83 -3.09 0.08; Si 2.40 -1.18 1.83; Si 0.68 0.39 -3.17; Si -2.00 -0.46 -2.77; N -0.43 -0.97 -3.36; C 3.32 -1.24 0.20; Si -0.25 -2.34 2.68; Si 1.69 1.65 2.68"}, "highest_top": {"distance_from_the_lowest_site_Å": 6.2, "film's_bonds_changed_since_then": {"broken": {"Si–H": 3, "Si–C": 1, "N–H": 1}, "made": {"Si–N": 2, "Si–Si": 1, "Si–H": 1, "N–H": 1, "C–H": 1}}, "neighbours_Å": "H 1.82, H 1.82, C 2.23, N 2.55, N 2.70, Si 3.10", "guest's_Bader_charge_e": 2.05, "cell's_moment_μB": 0, "lowest_empty_level": {"over_the_film's_valence_edge_eV": 2.37, "share_on_the_guest": 0.38}, "film's_strain_energy_eV": 11.21, "atoms_within_3.6_Å_of_the_guest_xyz": "H 0.24 -1.00 1.50; H 0.76 1.29 1.05; C -2.00 -0.98 -0.14; N 2.37 -0.59 -0.73; N 0.43 -1.15 -2.41; H 2.42 0.10 -1.49; Si -1.15 0.63 2.57; Si -1.19 -2.65 -0.07; Si 1.65 -2.04 -1.50; Si -2.16 2.06 0.87; C 0.65 -3.11 -0.39; H 2.49 -0.63 2.06; H -1.05 3.11 0.99; H -1.04 1.67 -2.91; Si -3.23 -0.67 1.26; H 2.73 1.72 1.52; H -0.01 0.60 3.53; H 0.14 3.12 -1.77; H 1.19 -3.35 0.53; N -2.29 2.65 -0.83"}, "hops": [{"top_eV": 4.93, "top_is": "the highest point of a pull or a band, as no saddle converged", "neighbours_at_the_top_Å": "H 1.85, H 1.86, H 1.88, H 2.16, N 2.45, N 2.50", "next_site_eV": 2.57, "neighbours_there_Å": "H 1.84, H 1.87, H 2.04, C 2.19, N 2.70, Si 2.78, N 2.81", "guest_moves_Å": 6.3, "film's_largest_move_Å": 5.5, "lesser_sites_passed": 13}, {"top_eV": 4.95, "top_is": "the highest point of a pull or a band, as no saddle converged", "neighbours_at_the_top_Å": "H 1.82, H 1.82, C 2.23, N 2.55, N 2.70, Si 3.10", "next_site_eV": 1.41, "neighbours_there_Å": "H 1.84, H 1.84, C 2.33, N 2.38, N 2.48, Si 2.61, N 2.68", "guest_moves_Å": 0.3, "film's_largest_move_Å": 4.1, "lesser_sites_passed": 1}, {"top_eV": 3.85, "top_is": "the highest point of a pull or a band, as no saddle converged", "neighbours_at_the_top_Å": "H 1.84, N 2.04, H 2.22, C 2.31, Si 2.60", "next_site_eV": 1.17, "neighbours_there_Å": "H 1.84, N 2.05, N 2.18, C 2.20", "guest_moves_Å": 1.5, "film's_largest_move_Å": 5.7, "lesser_sites_passed": 5}, {"top_eV": 4.41, "neighbours_at_the_top_Å": "H 1.85, N 2.02, N 2.42, Si 2.55, N 2.78, C 3.06", "next_site_eV": 1.7, "neighbours_there_Å": "H 1.85, N 2.00, C 2.17, N 2.60, Si 2.75", "guest_moves_Å": 3.3, "film's_largest_move_Å": 4.8, "lesser_sites_passed": 6}, {"top_eV": 4.22, "neighbours_at_the_top_Å": "H 1.86, N 2.02, C 2.14, C 2.39, N 2.57", "next_site_eV": 0.83, "neighbours_there_Å": "H 1.82, H 1.87, N 2.00, C 2.23, H 2.54, N 3.04", "guest_moves_Å": 0.8, "film's_largest_move_Å": 4.7, "lesser_sites_passed": 3}, {"top_eV": 4.65, "top_is": "the highest point of a pull or a band, as no saddle converged", "neighbours_at_the_top_Å": "H 1.80, H 1.83, N 2.05, H 2.32, N 2.38, H 2.62, N 2.94", "next_site_eV": 3.96, "neighbours_there_Å": "H 1.80, H 1.83, H 1.86, N 2.00, H 2.25", "guest_moves_Å": 4.1, "film's_largest_move_Å": 3.4, "lesser_sites_passed": 4}], "film's_bonds_changed_at_the_end": {"broken": {"Si–H": 2, "N–H": 2}, "made": {"Si–N": 1, "N–H": 1, "C–H": 1}}, "lasting_change_in_the_film_eV": -2.36}}, "cell 2": {"search": "11 paths that a learned potential proposed, 180 pulls (58 of them drawing together atoms of the film that had lost a bond) and 10 bands met 212 sites and 52 converged saddles, in 15,767 force calls, of which the last 7,823 gained little or nothing.", "barrier_eV": {"r²SCAN+rVV10": 6.67, "PBEsol": 6.54, "HSE06": 6.65, "DD-PBE0": 6.74}, "r²SCAN": {"lowest_site": {"film's_bonds_changed": {"broken": {"Si–N": 1, "Si–C": 1, "C–H": 1}, "made": {"Si–N": 1}}, "neighbours_Å": "H 1.92, N 2.05, C 2.18, N 2.33, C 2.40, H 2.48, N 2.85", "guest's_Bader_charge_e": 2.29, "cell's_moment_μB": 0, "highest_filled_level": {"over_the_film's_valence_edge_eV": 1.64, "share_on_the_guest": 0.06}, "film's_strain_energy_eV": 9.98, "atoms_within_3.6_Å_of_the_guest_xyz": "H 0.96 -0.81 1.45; N 0.19 -1.78 -1.01; C 1.34 1.16 -1.27; N -1.59 0.87 -1.47; C -1.56 1.05 1.49; H 0.98 1.57 1.65; H 1.54 2.12 -0.78; N -2.15 -1.76 0.61; Si -2.41 1.58 -0.04; Si -1.04 -2.77 -0.36; Si -0.17 1.69 -2.54; Si -0.30 1.86 2.43; H 2.49 -2.07 0.22; Si 1.65 -2.08 -1.96; H -0.07 -1.92 2.69; H 1.80 -0.74 2.99"}, "highest_top": {"distance_from_the_lowest_site_Å": 4.5, "film's_bonds_changed_since_then": {"broken": {"Si–N": 1, "Si–C": 1}, "made": {"Si–N": 1}}, "neighbours_Å": "H 1.81, H 1.87, H 2.03, N 2.16, C 2.31, Si 2.50, N 2.61, H 2.61", "guest's_Bader_charge_e": 1.74, "cell's_moment_μB": 0.0, "lowest_empty_level": {"over_the_film's_valence_edge_eV": 1.99, "share_on_the_guest": 0.14}, "film's_strain_energy_eV": 11.34, "atoms_within_3.6_Å_of_the_guest_xyz": "H -0.25 -1.24 -1.30; H 0.18 0.74 -1.71; H 1.91 0.34 -0.62; N -1.76 1.26 -0.08; C 1.31 -0.04 1.90; Si -1.16 -2.16 0.45; Si 2.38 -0.60 0.57; Si -1.36 1.21 -1.76; N 1.64 -2.03 -0.09; H 1.10 2.35 0.30; Si -1.16 2.15 1.18; H 1.81 -2.22 -1.07; C 0.27 3.06 0.47; Si 0.47 -1.30 2.96; N -2.61 -1.65 1.24; C -0.05 -2.80 1.93; C -2.19 0.01 -2.64"}, "hops": [{"top_eV": 5.45, "top_is": "the highest point of a pull or a band, as no saddle converged", "neighbours_at_the_top_Å": "H 1.88, H 1.90, C 2.29, N 2.33, Si 2.47, N 2.98, N 3.01, N 3.03", "next_site_eV": 2.77, "neighbours_there_Å": "H 1.87, H 2.03, H 2.17, C 2.30, N 2.34, N 2.47, Si 2.48", "guest_moves_Å": 2.5, "film's_largest_move_Å": 1.5}, {"neighbours_at_the_top_Å": "H 1.81, H 1.87, H 2.03, N 2.16, C 2.31, Si 2.50, N 2.61, H 2.61", "next_site_eV": 3.14, "neighbours_there_Å": "H 2.06, N 2.14, N 2.19, H 2.20, H 2.27, C 2.27, C 2.30", "guest_moves_Å": 4.0, "film's_largest_move_Å": 4.2, "lesser_sites_passed": 2}, {"top_eV": 6.5, "top_is": "the highest point of a pull or a band, as no saddle converged", "neighbours_at_the_top_Å": "H 1.95, N 2.01, N 2.47, Si 2.60, C 2.71, C 2.82", "next_site_eV": 5.02, "neighbours_there_Å": "H 2.05, N 2.12, C 2.24, Si 2.57, H 2.61, C 2.62", "guest_moves_Å": 1.6, "film's_largest_move_Å": 1.2, "lesser_sites_passed": 2}, {"top_eV": 6.03, "neighbours_at_the_top_Å": "H 2.08, N 2.08, C 2.23, C 2.44, Si 2.56", "next_site_eV": 3.88, "neighbours_there_Å": "H 2.07, N 2.13, C 2.20, C 2.45, Si 2.67, C 3.03", "guest_moves_Å": 0.9, "film's_largest_move_Å": 4.2, "lesser_sites_passed": 1}, {"top_eV": 6.32, "neighbours_at_the_top_Å": "N 2.21, H 2.22, C 2.25, C 2.27", "next_site_eV": 4.9, "neighbours_there_Å": "C 2.21, N 2.22, C 2.25, C 2.40, Si 2.63", "guest_moves_Å": 2.1, "film's_largest_move_Å": 2.2}], "film's_bonds_changed_at_the_end": {"broken": {"Si–N": 1, "Si–C": 2}, "made": {"Si–N": 1, "Si–H": 1}}, "lasting_change_in_the_film_eV": 2.33}}, "cell 3": {"search": "9 paths that a learned potential proposed, 183 pulls (56 of them drawing together atoms of the film that had lost a bond) and 10 bands met 187 sites and 45 converged saddles, in 14,930 force calls, of which the last 7,929 gained little or nothing.", "barrier_eV": {"r²SCAN+rVV10": 5.71, "PBEsol": 5.08, "HSE06": 5.73, "DD-PBE0": 5.86}, "r²SCAN": {"lowest_site": {"film's_bonds_changed": {"broken": {"Si–N": 1, "N–H": 1, "C–H": 1}, "made": {"Si–H": 1}}, "neighbours_Å": "H 1.84, N 2.02, N 2.08, C 2.22, H 2.35, N 2.70", "guest's_Bader_charge_e": 2.32, "cell's_moment_μB": 0, "lowest_empty_level": {"over_the_film's_valence_edge_eV": 3.53, "share_on_the_guest": 0.45}, "film's_strain_energy_eV": 10.11, "atoms_within_3.6_Å_of_the_guest_xyz": "H -0.80 1.66 0.04; N 0.52 -1.09 -1.62; N -1.36 -0.58 1.46; C 1.78 -0.98 0.89; H 1.34 1.74 0.84; N 1.18 1.42 -1.97; H 2.04 -0.60 1.89; Si 0.99 -0.01 -2.88; H 0.57 2.19 -2.19; C 1.76 2.61 0.33; Si -1.63 -2.28 1.59; H -0.72 2.49 1.94; H -1.76 -2.75 0.18; Si -1.44 0.32 2.95; Si 1.32 -2.78 1.19; H -0.84 3.05 -1.01; H 0.94 3.26 0.05; Si 1.46 -2.53 -1.74; Si 3.32 -0.87 -0.14; H 1.96 1.42 2.47; Si 2.65 2.03 -1.19"}, "highest_top": {"distance_from_the_lowest_site_Å": 2.8, "film's_bonds_changed_since_then": {"broken": {"Si–H": 2, "Si–N": 1, "Si–C": 1}, "made": {"Si–N": 1, "N–H": 1, "C–H": 1}}, "neighbours_Å": "H 1.86, C 2.12, N 2.17, N 2.20, N 2.35, Si 2.47", "guest's_Bader_charge_e": 2.03, "cell's_moment_μB": 0, "highest_filled_level": {"over_the_film's_valence_edge_eV": 1.52, "share_on_the_guest": 0.21}, "lowest_empty_level": {"over_the_film's_valence_edge_eV": 2.92, "share_on_the_guest": 0.03}, "film's_strain_energy_eV": 10.77, "atoms_within_3.6_Å_of_the_guest_xyz": "H 1.08 -0.11 -1.51; C 1.29 -1.59 0.56; N -1.83 -1.02 0.60; N -1.19 1.85 -0.14; N 0.59 1.01 2.03; Si -1.90 0.59 -1.46; Si 1.40 -0.74 2.19; Si -0.62 2.28 1.51; H -2.62 -0.53 0.99; Si 2.53 -1.18 -0.84; H -1.42 2.73 -0.59; H 2.88 1.30 -0.62; Si -1.87 -2.76 0.55; H -0.70 -0.94 3.17; H -1.43 -3.01 -0.81; Si 0.88 -3.38 0.43"}, "hops": [{"top_eV": 3.21, "neighbours_at_the_top_Å": "H 1.83, N 2.05, N 2.25, H 2.27, C 2.49", "next_site_eV": 1.1, "neighbours_there_Å": "H 1.83, H 1.84, N 2.02, N 2.35", "guest_moves_Å": 1.3, "film's_largest_move_Å": 1.9, "lesser_sites_passed": 1}, {"top_eV": 5.34, "neighbours_at_the_top_Å": "H 1.88, H 1.88, N 1.90, C 2.32, Si 2.77, N 2.94, N 2.98", "next_site_eV": 3.04, "neighbours_there_Å": "H 1.84, N 2.01, C 2.26, N 2.27, H 2.62", "guest_moves_Å": 2.2, "film's_largest_move_Å": 3.0, "lesser_sites_passed": 1}, {"neighbours_at_the_top_Å": "H 1.86, C 2.12, N 2.17, N 2.20, N 2.35, Si 2.47", "next_site_eV": 2.39, "neighbours_there_Å": "N 2.03, H 2.04, N 2.10, C 2.17", "guest_moves_Å": 0.4, "film's_largest_move_Å": 4.7, "lesser_sites_passed": 3}, {"top_eV": 4.55, "neighbours_at_the_top_Å": "H 1.86, N 2.06, H 2.07, N 2.21, Si 2.50, C 2.94", "next_site_eV": 1.26, "neighbours_there_Å": "H 1.90, N 2.05, N 2.50, Si 2.52, Si 2.53, N 2.57", "guest_moves_Å": 3.7, "film's_largest_move_Å": 4.3, "lesser_sites_passed": 3}, {"top_eV": 5.7, "top_is": "the highest point of a pull or a band, as no saddle converged", "neighbours_at_the_top_Å": "H 1.83, H 2.29, N 2.31, N 2.32, H 2.38, Si 2.54, N 2.78, N 2.94", "next_site_eV": 1.02, "neighbours_there_Å": "H 1.87, N 2.00, H 2.04, N 2.17, H 2.29, N 2.50", "guest_moves_Å": 3.3, "film's_largest_move_Å": 2.4, "lesser_sites_passed": 2}, {"top_eV": 4.59, "top_is": "the highest point of a pull or a band, as no saddle converged", "neighbours_at_the_top_Å": "H 1.85, N 2.00, H 2.09, N 2.31, H 2.34, N 2.39, Si 2.65", "next_site_eV": 3.08, "neighbours_there_Å": "H 1.87, N 2.05, N 2.10, H 2.13, N 2.38, Si 2.69", "guest_moves_Å": 3.1, "film's_largest_move_Å": 3.1, "lesser_sites_passed": 3}], "film's_bonds_changed_at_the_end": {"broken": {"Si–N": 2, "Si–H": 4}, "made": {"Si–N": 1, "Si–Si": 1, "Si–H": 2, "N–H": 1, "C–H": 1}}, "lasting_change_in_the_film_eV": 1.35}}, "cell 4": {"search": "9 paths that a learned potential proposed, 217 pulls (73 of them drawing together atoms of the film that had lost a bond) and 14 bands met 183 sites and 39 converged saddles, in 14,981 force calls, of which the last 7,310 gained little or nothing.", "barrier_eV": {"r²SCAN": 4.42, "r²SCAN+rVV10": 4.48, "PBEsol": 4.18, "HSE06": 4.33, "DD-PBE0": 4.4}, "r²SCAN": {"lowest_site": {"film's_bonds_changed": {"broken": {"N–H": 2}}, "neighbours_Å": "H 1.82, H 1.87, N 2.20, N 2.25, N 2.37, H 2.61, N 2.64", "guest's_Bader_charge_e": 2.37, "cell's_moment_μB": 0, "lowest_empty_level": {"over_the_film's_valence_edge_eV": 3.36, "share_on_the_guest": 0.45}, "film's_strain_energy_eV": 10.43, "atoms_within_3.6_Å_of_the_guest_xyz": "H 0.54 -1.16 -1.30; H 1.66 0.86 0.00; N -0.66 1.51 -1.46; N 0.05 -0.44 2.20; N -2.33 -0.39 -0.21; H -0.10 1.95 1.73; H 1.99 -1.68 0.25; N -0.89 -2.39 0.65; H 1.92 -1.23 1.95; Si -0.60 1.02 2.80; Si -0.42 -2.09 2.32; H -0.42 -3.18 0.22; Si -3.03 0.69 0.95; Si -0.63 0.89 -3.09; Si -2.49 -2.17 0.01; C 2.48 -1.82 1.23; H -1.41 -1.47 -2.71; N -2.54 2.26 0.45; H 1.66 0.03 -3.01; Si -1.98 2.58 -1.13; H 2.51 -1.79 -1.69; Si -3.03 0.08 -1.80; C -1.83 -0.54 -3.05"}, "highest_top": {"distance_from_the_lowest_site_Å": 11.1, "film's_bonds_changed_since_then": {"broken": {"Si–N": 1, "Si–C": 2, "Si–H": 1}, "made": {"Si–N": 1, "N–H": 2}}, "neighbours_Å": "H 2.02, N 2.07, C 2.20, H 2.27, Si 2.69", "guest's_Bader_charge_e": 1.98, "cell's_moment_μB": 0, "lowest_empty_level": {"over_the_film's_valence_edge_eV": 2.32, "share_on_the_guest": 0.5}, "film's_strain_energy_eV": 9.13, "atoms_within_3.6_Å_of_the_guest_xyz": "H -1.05 -1.57 -0.73; N 2.07 -0.07 0.03; C -0.46 2.01 -0.76; H 1.15 0.81 1.78; H 2.09 0.87 0.44; Si 0.89 -0.53 -2.48; H -0.66 1.94 -1.84; H 0.42 2.67 -0.69; H 0.01 2.22 1.70; H -1.32 2.54 -0.32; C 0.87 1.77 2.21; H 0.89 -1.06 2.83; H -2.13 -0.74 -2.21; H -1.93 -1.03 2.42; H 2.28 -2.30 0.49; H -1.04 -2.49 1.95"}, "hops": [{"top_eV": 3.52, "neighbours_at_the_top_Å": "H 1.80, H 1.98, H 2.00, H 2.07, N 2.10, H 2.19, H 2.22, C 2.26", "next_site_eV": 0.96, "neighbours_there_Å": "H 1.82, H 1.85, N 2.16, H 2.17, H 2.23, C 2.26, H 2.58", "guest_moves_Å": 2.7, "film's_largest_move_Å": 3.3, "lesser_sites_passed": 1}, {"top_eV": 3.18, "neighbours_at_the_top_Å": "H 1.87, H 1.96, C 2.03, H 2.22, H 2.27", "next_site_eV": 2.22, "neighbours_there_Å": "H 1.84, H 1.87, C 2.03, H 2.27, H 2.32, N 2.52, H 2.55", "guest_moves_Å": 0.2, "film's_largest_move_Å": 2.8, "lesser_sites_passed": 1}, {"top_eV": 3.37, "neighbours_at_the_top_Å": "H 1.84, H 1.88, C 1.98, H 2.32, H 2.66", "next_site_eV": 2.58, "neighbours_there_Å": "H 1.84, H 1.85, C 2.00, C 2.56", "guest_moves_Å": 2.0, "film's_largest_move_Å": 1.1}, {"top_eV": 3.49, "neighbours_at_the_top_Å": "H 1.86, H 1.92, C 2.08, C 2.37, Si 3.41", "next_site_eV": 1.77, "neighbours_there_Å": "H 1.84, C 2.22, H 2.25, C 2.48, C 2.48, Si 2.76, Si 2.95", "guest_moves_Å": 1.7, "film's_largest_move_Å": 1.9, "lesser_sites_passed": 1}, {"top_eV": 2.98, "neighbours_at_the_top_Å": "H 1.91, C 2.19, C 2.47, Si 2.53, Si 2.92", "next_site_eV": 1.09, "neighbours_there_Å": "C 2.17, C 2.43, Si 2.47, N 2.53, Si 2.66", "guest_moves_Å": 1.3, "film's_largest_move_Å": 2.7, "lesser_sites_passed": 2}, {"top_eV": 4.42, "top_is": "the highest point of a pull or a band, as no saddle converged", "neighbours_at_the_top_Å": "H 2.02, N 2.07, C 2.20, H 2.27, Si 2.69", "next_site_eV": 3.2, "neighbours_there_Å": "H 1.85, N 2.00, H 2.17, C 2.20, H 2.40, Si 2.66", "guest_moves_Å": 5.7, "film's_largest_move_Å": 2.3, "lesser_sites_passed": 4}], "film's_bonds_changed_at_the_end": {"broken": {"Si–N": 1, "Si–C": 2, "Si–H": 1}, "made": {"Si–N": 1, "N–H": 2}}, "lasting_change_in_the_film_eV": -2.97}}}, "doubts": ["Some of these results are doubtful; see the notes after them."], "notes_on_the_results": {"doubts": ["The highest top in cell 1 is the highest point of a pull or a band, as no saddle converged, so it's rough.", "In the single step over the highest top in cell 1, one of the film's atoms moves 4.8 Å, and the guest only 0.3 Å. That may be what frees the guest, or a lower chain may avoid it.", "In cell 2 the guest leaves the film damaged, so a lower way probably exists, which may be a collective one.", "In cell 3 the guest leaves the film damaged, so a lower way probably exists, which may be a collective one.", "The highest top in cell 4 is the highest point of a pull or a band, as no saddle converged, so it's rough."]}, "run_times": ["further relaxations at one charge, in r²SCAN at the searches' cutoff, in our DFT code, 4 runs (141 atoms): 101 to 133 s each on one H100.", "a stretch of the search for hops, in r²SCAN at the searches' cutoff, in our DFT code, 10 runs (141 atoms): 427 to 4,215 s each on one H100.", "searches for saddles and their ends with a learned potential, and not DFT, 8 runs (141 atoms): 998 to 1,187 s each on one shared H100.", "saddles from proposed paths, in r²SCAN at the searches' cutoff, in our DFT code, 4 runs (141 atoms): 217 to 389 s each on one H100.", "single points in r²SCAN, with the search for lower states, in our DFT code, 16 runs (140 to 141 atoms): 91 to 1,582 s each on 8 vCPUs (AMD EPYC 9755).", "single points in r²SCAN, then r²SCAN+rVV10, then PBEsol, with the search for lower states, in our DFT code, 11 runs (141 atoms): 188 to 463 s each on 8 vCPUs (AMD EPYC 9755).", "single points in HSE06, then DD-PBE0, with the search for lower states, in our DFT code, 11 runs (141 atoms): 27 to 51 s each on one H100.", "relaxations of the film with the guest taken out, in r²SCAN at the searches' cutoff, in our DFT code, 4 runs (140 atoms): 483 to 775 s each on 4 vCPUs (AMD EPYC 9755).", "bands that could complete a lower chain, in r²SCAN at the searches' cutoff, in our DFT code (141 atoms): 111 s on one H100."]}